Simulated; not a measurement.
{"formula": "FeNiRhGa", "space_group": "F-43m", "property": "band gap", "method": {"name": "HSE06, without phonons or spin–orbit coupling", "program": "dft", "known_error": "In our tests HSE06 closed several narrow gaps, of up to 0.3 eV, and an optical one of 0.75 eV. A zero can also be false where the real crystal has a lower symmetry."}, "notes": ["The remaining notes are on the crystal's structure and ground state.", "r²SCAN puts the magnetic metals Cr, Fe and Co too low in energy beside many of their compounds, so one that has been made can seem unstable, most of all where that element is among its competing phases.", "r²SCAN can give a metal moments that are too large, or that the real one lacks, and can choose the wrong order."], "structure": {"cell": {"a": 5.871}, "sites": [["Fe", "4a", 0, 0, 0], ["Ni", "4c", 0.25, 0.25, 0.25], ["Rh", "4d", 0.75, 0.75, 0.75], ["Ga", "4b", 0.5, 0.5, 0.5]], "relaxed_in": "r²SCAN", "starting_structure": "a calculated one from the Open Quantum Materials Database"}, "values": {"band_gap_eV": 0.0}, "ground_state": {"method": "r²SCAN", "program": "dft", "energy_above_hull_meV_per_atom": 70, "band_gap_eV": 0.0, "magnetic_order": "ferromagnetic"}, "notes_on_the_results": {"notes": ["Neither spin has a gap at the Fermi level in HSE06."]}, "run_times": {"this_property": ["HSE06 single point with band energies (4 atoms, 7×7×7 k-mesh, bands at 8 k-points, spin-polarised): 2.7 min on 16 vCPUs (AMD EPYC).", "HSE06 single point (4 atoms, 7×7×7 k-mesh, spin-polarised): 72 s on 16 vCPUs (AMD EPYC).", "Together these used 62 vCPU-minutes."]}}